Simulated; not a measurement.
{"film": "Ru", "face": "Ru(0001)", "precursor": "Ru(CO)5", "co_reactants": ["O3", "H2"], "about": "A calculated cycle of thermal atomic layer deposition (ALD), in growth on one face of the film itself, so it says nothing of nucleation on another material. Its values are calculated, and use a measurement only where they say so. The precursor and the process may never have been tried, and volatility wasn't calculated. * marks an adsorbed species, (g) a gas and (s) a solid. Formulas show which atoms are joined, and no multiple bonds.", "caveat": "In rev-vdW-DF2's tests of this slab with Cl, CO and an adatom, a finer k-mesh than the energies' moved an energy of adsorption by up to 0.01 eV (0.5%), a wider cell (where the site was the same) by 0.01 eV (0.6%), and more held layers by 0.07 eV (3.3%), where the percentages are of those energies' mean size.", "series": ["Thermal ALD on Ru(0001) with O3 and then H2, in which the metal's precursor changes", "Thermal ALD on Ru(0001) from Ru(CO)5, in which the co-reactant changes", "Thermal ALD from Ru(CO)5 and O3 and then H2, in which the film or its face changes"], "conditions": "Ru(CO)5 at 10 Pa for 2 s, then O3 at 100 Pa for 10 s, then H2 at 100 Pa for 10 s, each followed by 5 s in vacuum.", "method": {"slab": "The slab was cut from the crystal at rev-vdW-DF2's lattice (a = 2.711, c = 4.276 Å), and is 6.4 Å thick, with its lowest 50% of atoms held.", "dft": "Plane-wave PAW DFT in our DFT code. Each adsorbed fragment and each step was calculated alone on a slab about 11 to 14 Å wide. Learned potentials proposed poses and paths, and rev-vdW-DF2 gave the structures and the adsorbates' harmonic vibrations. r²SCAN+rVV10, optB88-vdW and RPBE are single points on those. optB88-vdW is close kin to rev-vdW-DF2, so their agreement shows little. RPBE has no dispersion, and can leave a molecule unbound on those structures, which acts as a false barrier to its landing, so its kinetics means little for bulky precursors.", "network": "The steps were listed by rule: the loss of each ligand, the scissions of small fragments, chosen transfers of H and of ligands, and the ways to volatile products. A step outside that list may be faster. A metal complex or silane that any of our cycles doses is taken only in the pose in which it lands, even where a step makes it on the face. Some have a form that is lower by 0.2 to about 2 eV, so such a step can be far too slow. No step here joins C* to C2*, which can matter. ", "rates": "Harmonic transition-state theory, on the adsorbates' own modes less a saddle's lowest, with those under 50 cm⁻¹ raised to that, and ideal gases with their full entropy. There's no tunnelling, and equivalent paths count once. Diffusion and a molecule's landing in its adsorbed state are assumed to have no barrier. An atom joins or leaves a solid, with no barrier, as a bare adatom. On a flat face a lone one usually lies well above the solid, so the last ligand may leave more easily at a real step or island. A metal atom can also do so with one of the face's O, as at a kink, and in a further run with one halogen. Either can give etching, which may or may not be real. Where DFT's layers of a compound film's own elements, or of Al or Zn, gather into islands, atoms also pass straight between those and the solids, which can speed etching as well as growth, though a step's values are a lone adatom's. Other atoms first have to leave theirs.", "simulation": "Our own mean-field rate equations, with 15 sites a nm² and nothing fitted to measurements, ran from the clean face for up to 100 cycles. Residues can go on building up for thousands, so even a growth that isn't marked as still changing may later fall, or stop. By-products never return, one with a metal, Si or B but no C or H leaves no faster than its vapour pressure in that functional allows (where it isn't also a reactant, and the calculated solids and 100 Pa of O2 can make it up; RPBE's is often many powers of ten above the others', and can give false etching), and the face keeps its structure. In a cycle, residues stay on top and block the face, and a solid that their chemical potentials favour is only noted. The precursor was also run by itself, on the steps that all its cycles on this face share, and once more with its metal's carbides, nitrides, oxides and phosphides free to grow and one atomic layer of the film within reach. Any carbon of its own can also become graphite, with no barrier, in a third such run, and in no other. In those three its own O, and its N except on a nitride, are crowded as its other fragments are. No other solid has a surface of its own, so the model can miss the growth of an oxide that ends a real window. The cycles ended sooner only where they repeated exactly, or were very slow to integrate. Any others are marked as still changing if their deposit varied by over 5% plus 0.005 atoms a nm² in the last 30, unless they swing. A swing's mean can depend on the time steps. Bare foreign adatoms that are under 1e-20 a site name no solid, unless the face also holds islands of them, or bare carbon chains.", "crowding": "A fragment's binding weakens as in DFT's layers of it, or of one with the same two or more atoms other than H, and steeply beyond the densest, which a small cell can make too sharp for a large ligand. Any other, and NH3, is raised by the layer's spreading pressure times its van der Waals footprint, and if it's volatile by at most its binding. Any attraction in DFT's layers is left out, unless single atoms gather into islands. A gas with a calculated vapour pressure counts as volatile above 1e-4 Pa, a sharp switch that can itself start or stop the growth. Only this cycle's own layers lend their curves, so another cycle on this face may crowd the same fragment differently. A molecule that may lie on top of the layer takes almost no room, so one that evaporates slowly can pile up past a layer. A metal complex's saddle is raised as its reactants are, and any other by the mean of its two sides. There are no hydrogen bonds between unlike species, so NH3 and H2O are hindered too much. In 5678 of our rev-vdW-DF2 calculations of a fragment or a saddle in a layer of another, made after this rule was chosen, the mean rise was 0.52 eV, and 0.80 eV by this rule, whose mean error was 0.50 eV (77% of the rises' mean size). 40% of those layers were of O, CO, Cl or F, and 75% on pure metals. A full layer can jam, since a step's products need their whole size in it, which can give a false lack of growth. Growth can be very sensitive to those sizes: making one residue 7% smaller cut one cycle's a hundredfold, and giving fragments that differ only in H their own sizes, in place of one, moved some onsets by over 200 K, in several functionals alike. The model also assumes that H crowds only H, that bare metal atoms crowd only each other, that a co-reactant's own O, N, halogen, Si, B, Al or Zn species crowd only each other (but for O beside a halide or oxide precursor), and that all the rest crowd each other. In DFT's layers those groups do crowd each other. The assumption stands in for a real layer's defects and for reactions on top of it, so the groups' amounts can add up to more than a real face holds. One further run has a single group."}, "checks_against_measurements": ["This model missed our pass mark against published processes (70% of each outcome right, and temperatures within 50 K, better than guessing their median and 75% in order). So did an earlier version, whose cases guided its changes. It ran at its own doses, on flat faces, and is fitted to no case, but wasn't built blind to any. Growth counted, self-limited or not, at any temperature that the paper tried, unless one foreign solid stayed favoured. The figures are rev-vdW-DF2's. Its new cases are too few for a pass. Of 6 processes that grew the metal, it grew it in 3, but all of those are just old cases with one more dose. In 6 that grew an oxide or a nitride, it grew no metal, but nothing else either. For 7 precursors, its temperatures of decomposition were a mean 219 K from the published ones (42% of the absolute temperature; +162 K with its sign), or 120 K (23%; +40 K) if their carbon can become graphite, against 85 K for guessing their median. Many of the published ones are only upper bounds, and one is disputed. On the old cases, which are no test of the changes, it grew the metal in 19 of the 24 that did (RPBE in 4, and rev-vdW-DF2 in 2 if every adsorbate crowds every other), and wrongly in 3 of the 11 that didn't. It was off by 78 K (16%; +58 K) in 18 lowest reported temperatures of growth, against 47 K for guessing, and by 267 K (50%; +255 K) in 8 of decomposition, or 126 K (24%; +37 K) with graphite, against 86 K. Temperatures outside 50 to 650 °C count as those ends, and without graphite 9 of the 15 precursors didn't decompose below 650 °C. Most of the processes that grew the metal burn the ligands of Ru, Rh or Ir, and none confirms the model's growth from a chloride, or of a silicide or an aluminide.", "Against the tabulated enthalpies of 26 whole reactions of 12 precursors (halides, carbonyls and RuO₄), for each molecule of precursor, the mean absolute error was 1.57 eV (47% of the mean size) in rev-vdW-DF2, 1.59 (47%) in r²SCAN+rVV10, 1.94 (57%) in optB88-vdW and 1.76 (52%) in RPBE. Every one was too far uphill in every method, so the methods' spread doesn't show this error. VASP repeated three of them in all but RPBE, and was a further 0.05 to 0.36 eV uphill (2% to 13% of the error). In rev-vdW-DF2, 93 differences between them of over 0.3 eV (5.1 on average) were 15% off, and 95% had the right sign. So rev-vdW-DF2 missed our pass mark (0.5 eV and 15%). For 3 that burn two precursors' ligands, the mean absolute error was 5.53 eV (8.9% of the mean size) in rev-vdW-DF2, 4.46 (7.1%) in r²SCAN+rVV10, 5.67 (9.1%) in optB88-vdW and 4.88 (7.8%) in RPBE. So rev-vdW-DF2 missed our pass mark (the same).", "Against 15 barriers of small molecules on Ru, Rh, Ir and NiAl, derived from measurements (three are those of functionals that match molecular beams, one of them RPBE), the mean absolute error was 0.41 eV (46% of the mean size) in rev-vdW-DF2, 0.50 (55%) in r²SCAN+rVV10, 0.35 (39%) in optB88-vdW and 0.16 (18%) in RPBE. On average rev-vdW-DF2 put the 7 from the gas 0.56 eV (77%) too low, the 5 splittings on the surface 0.29 eV (31%) too low and the 3 recombinations 0.28 eV (22%) too high. In rev-vdW-DF2, 29 differences between them of over 0.2 eV (0.87 on average) were 58% off, and 86% had the right sign. So rev-vdW-DF2 missed our pass mark (0.2 eV and 25%, with differences under 50% off and 85% right in sign). RPBE met it. Trends between faces are barely tested. No measured case had a halogen, a precursor or a large ligand, or was on Mo or a silicide.", "Against 9 binding energies of H, O and small molecules on Ru, Rh and Ir, derived from measurements, the mean absolute error was 0.33 eV (29% of the mean size) in rev-vdW-DF2, 0.49 (43%) in r²SCAN+rVV10, 0.33 (29%) in optB88-vdW and 0.29 (25%) in RPBE. In rev-vdW-DF2, all of them were too strong. RPBE's error is mostly that of NH₃ and two alkanes, which it binds too weakly or not at all. In rev-vdW-DF2, 7 differences between them of over 0.2 eV (0.61 on average) were 25% off, and 100% had the right sign. So rev-vdW-DF2 missed our pass mark (0.2 eV and 25%, with differences under 50% off and 85% right in sign). Trends between faces are barely tested. No measured case had a halogen, a precursor or a large ligand, or was on Mo or a compound."], "this_network": {"fragments": 47, "steps": {"with a saddle": 81, "with no saddle on their lowest proposed path": 3, "with an estimated top": 2, "dropped, since a fragment of theirs falls apart by itself": 1}, "layers": 10}, "how_steps_are_given": "Each functional's list is the reaction energy and the barrier (electronic, in eV), and log10 of the rate constant per second at 200, 300 and 400 °C. All are for the bare face, and count from reactants that lie apart, so crowding changes them. A rate is the constant times each reactant's coverage, and a landing's is for one site at its dose's pressure. The bonds and the prefactor are rev-vdW-DF2's, and the prefactor goes with the electronic barrier at 300 °C. The lists of fastest steps rank only scissions, chosen transfers and desorption, and not additions or most other reverse steps, which may be faster.", "cycle": {"simulation": "rev-vdW-DF2's at 75 °C", "outcome": "self-limited growth", "its last cycle's balance for each Ru atom, to two figures, without traces but with side reactions, which an endless supply of gas can make huge": "Ru(CO)5(g) + 4.8e+06 O3(g) → Ru(s) + 4.4 CO2(g) + 0.58 CO(g) + 7.2e+06 O2(g)", "route": "One closed route along that cycle's net flows, for one unit of Ru. Others run beside it, so its net reaction needn't be the balance. On balance this route takes up no H2.", "net": {"reaction": "Ru(CO)5(g) + 5 O3(g) → Ru(s) + 5 CO2(g) + 5 O2(g)", "electronic energy, and free energy at 200, 300 and 400 °C with each gas at 1 bar, in eV": {"rev-vdW-DF2": [-19.11, -21.23, -21.7, -22.15], "r²SCAN+rVV10": [-21.55, -23.66, -24.13, -24.58], "optB88-vdW": [-19.22, -21.33, -21.8, -22.25], "RPBE": [-19.53, -21.64, -22.11, -22.56]}, "agreement": "The functionals agree on the sign at 300 °C, where they differ by up to 2.43 eV, or 11% of its mean size.", "by_other_methods": {"about": "Enthalpy at 298 K, partly from measurement. The gases and the solid's free atoms are in each method, in Gaussians, with rev-vdW-DF2's vibrations. The atoms condense by their elements' measured enthalpies of sublimation (CRC Handbook, 2000), and a compound forms from its elements in rev-vdW-DF2. It has no spin–orbit coupling, whose lowering of a heavy atom would put deposition further downhill. No rate or simulation uses it. Against the tabulated enthalpies of 12 reductions of gaseous halides and oxides by H₂, the mean absolute error was 0.46 eV (20% of the mean size) in ωB97M-V, 0.55 (23%) in ωB97M(2) and 0.35 (15%) in CCSD(T). So ωB97M-V missed our pass mark (0.5 eV and 15%). On the 26 reactions by which the slabs' methods were checked, the mean absolute error was 0.72 eV (21% of the mean size) in ωB97M-V, 0.85 (25%) in ωB97M(2) and 0.32 (9.4%) in CCSD(T). On the 3 that burn ligands, the mean absolute error was 1.68 eV (2.7% of the mean size) in ωB97M-V, 1.68 (2.7%) in ωB97M(2) and 0.32 (2.1%) in CCSD(T) (on the 1 that gave a value). No scored case had Rh or Ir.", "enthalpy_at_25_°C_eV": {"CCSD(T)": -20.36, "ωB97M-V": -22.5, "ωB97M(2)": -21.49}}}, "doses": [{"dose": "Ru(CO)5", "sum": "Ru(CO)5(g) → Ru(CO)5*", "steps": [{"step": "Ru(CO)5(g) → Ru(CO)5*", "rev-vdW-DF2": [-4.55, 0.0, 3.7, 3.7, 3.6], "r²SCAN+rVV10": [-5.32, 0.0, 3.7, 3.7, 3.6], "optB88-vdW": [-4.32, 0.0, 3.7, 3.7, 3.6], "RPBE": [-2.15, 0.0, 3.7, 3.7, 3.6]}]}, {"dose": "O3", "sum": "Ru(CO)5* + 5 O3(g) → Ru(s) + 5 CO2(g) + 5 O2(g)", "steps": [{"step": "Ru(CO)5* → Ru(CO)4* + CO*, with no saddle by assumption", "note": "Many starts of Ru(CO)5* fell apart as they relaxed on the learned potential PET-MAD, so the simulation lets it split and rejoin with no saddle, beside any path that has one. DFT didn't test that.", "reaction_energy_eV": {"rev-vdW-DF2": -0.22, "r²SCAN+rVV10": -0.18, "optB88-vdW": -0.19, "RPBE": -0.45}}, {"step": "Ru(CO)4* → Ru(CO)3* + CO*", "rev-vdW-DF2": [-0.49, 0.24, 11.0, 11.5, 11.9], "r²SCAN+rVV10": [-0.46, 0.36, 9.8, 10.5, 11.0], "optB88-vdW": [-0.59, 0.1, 12.5, 12.8, 12.9], "RPBE": [-0.72, 0.0, 13.0, 13.1, 13.1], "bonds_at_the_saddle": "Ru–O 2.75 Å", "log10_prefactor": 13.6}, {"step": "Ru(CO)3* → Ru(CO)2* + CO*", "note": "Its top isn't a converged saddle, but is held where a learned potential's was.", "rev-vdW-DF2": [-0.11, 0.21, 11.0, 11.3, 11.6], "r²SCAN+rVV10": [-0.18, 0.24, 10.7, 11.1, 11.4], "optB88-vdW": [-0.08, 0.23, 10.8, 11.2, 11.5], "RPBE": [-0.05, 0.26, 10.4, 10.9, 11.2], "log10_prefactor": 13.2}, {"step": "Ru(CO)2* → Ru(CO)* + CO*", "rev-vdW-DF2": [0.18, 0.41, 9.1, 9.9, 10.5], "r²SCAN+rVV10": [0.25, 0.51, 8.0, 9.0, 9.7], "optB88-vdW": [0.07, 0.33, 10.0, 10.6, 11.1], "RPBE": [-0.23, 0.13, 12.1, 12.4, 12.6], "bonds_at_the_saddle": "Ru–O 3.27 Å", "log10_prefactor": 13.5}, {"step": "O3(g) → O2* + O*", "times": "5", "note": "No minimum was found for O3*, whose pieces stand for it.", "rev-vdW-DF2": [-5.37, 0.0, 5.1, 5.0, 5.0], "r²SCAN+rVV10": [-5.83, 0.0, 5.1, 5.0, 5.0], "optB88-vdW": [-5.46, 0.0, 5.1, 5.0, 5.0], "RPBE": [-4.38, 0.0, 5.1, 5.0, 5.0]}, {"step": "Ru(CO)* → Ru* + CO*", "rev-vdW-DF2": [-0.19, 0.27, 10.0, 10.5, 10.9], "r²SCAN+rVV10": [-0.21, 0.27, 9.9, 10.5, 10.8], "optB88-vdW": [-0.22, 0.26, 10.1, 10.5, 10.9], "RPBE": [-0.22, 0.31, 9.6, 10.2, 10.6], "bonds_at_the_saddle": "Ru–C 2.84 Å", "log10_prefactor": 12.9}, {"step": "CO* + O* → CO2*", "times": "5", "rev-vdW-DF2": [1.39, 1.67, -4.9, -1.8, 0.4], "r²SCAN+rVV10": [1.45, 1.85, -6.7, -3.3, -0.9], "optB88-vdW": [1.46, 1.68, -5.0, -1.9, 0.3], "RPBE": [1.5, 1.68, -4.9, -1.8, 0.3], "bonds_at_the_saddle": "O–C 1.69 Å", "log10_prefactor": 12.9}, {"step": "CO2* → CO2(g)", "times": "5", "rev-vdW-DF2": [0.5, 0.5, 10.9, 11.8, 12.4], "r²SCAN+rVV10": [0.74, 0.74, 8.3, 9.7, 10.6], "optB88-vdW": [0.45, 0.45, 11.4, 12.2, 12.8], "RPBE": [-0.37, 0.0, 13.0, 13.1, 13.1], "log10_prefactor": 16.2}, {"step": "O2* → O2(g)", "times": "5", "rev-vdW-DF2": [1.0, 1.0, 5.8, 7.5, 8.7], "r²SCAN+rVV10": [0.82, 0.82, 7.7, 9.1, 10.1], "optB88-vdW": [1.02, 1.02, 5.5, 7.3, 8.5], "RPBE": [0.36, 0.36, 12.6, 13.1, 13.1], "log10_prefactor": 16.3}, {"step": "Ru* → Ru(s)", "reaction_energy_eV": {"rev-vdW-DF2": -1.34, "r²SCAN+rVV10": -1.37, "optB88-vdW": -1.26, "RPBE": -1.24}}]}]}, "competing_reactions": {"fastest_steps_of_each_reactant_and_ligand": {"Ru(CO)5*": [{"step": "Ru(CO)5* → Ru(CO)4* + CO*", "rev-vdW-DF2": [-0.22, 0.04, 12.5, 12.6, 12.6], "r²SCAN+rVV10": [-0.18, 0.08, 12.0, 12.2, 12.3], "optB88-vdW": [-0.19, 0.01, 12.8, 12.8, 12.8], "RPBE": [-0.45, 0.0, 13.0, 13.1, 13.1], "bonds_at_the_saddle": "Ru–O 2.89 Å", "log10_prefactor": 12.9}, {"step": "Ru(CO)5* + O* → Ru(CO)4* + CO2*", "note": "Its top isn't a converged saddle, but is held where a learned potential's was.", "rev-vdW-DF2": [1.17, 1.5, -4.0, -1.2, 0.8], "r²SCAN+rVV10": [1.27, 1.69, -6.1, -2.9, -0.7], "optB88-vdW": [1.26, 1.51, -4.1, -1.3, 0.7], "RPBE": [1.04, 1.25, -1.4, 0.9, 2.6], "log10_prefactor": 12.0}, {"step": "Ru(CO)5* → Ru(CO)5(g)", "rev-vdW-DF2": [4.55, 4.55, -28.8, -20.4, -14.5], "r²SCAN+rVV10": [5.32, 5.32, -37.0, -27.1, -20.2], "optB88-vdW": [4.32, 4.32, -26.4, -18.4, -12.8], "RPBE": [2.15, 2.15, -3.3, 0.7, 3.5], "log10_prefactor": 19.6}], "H2*": [{"step": "H2* → 2 H*", "rev-vdW-DF2": [-0.71, 0.04, 13.0, 13.1, 13.1], "r²SCAN+rVV10": [-0.77, 0.02, 13.0, 13.1, 13.1], "optB88-vdW": [-0.67, 0.05, 13.0, 13.1, 13.1], "RPBE": [-0.66, 0.04, 13.0, 13.1, 13.1], "bonds_at_the_saddle": "H–H 1.18 Å", "log10_prefactor": 13.4}, {"step": "H2* → H2(g)", "rev-vdW-DF2": [0.52, 0.52, 9.1, 9.9, 10.5], "r²SCAN+rVV10": [0.69, 0.69, 7.3, 8.5, 9.3], "optB88-vdW": [0.44, 0.44, 9.9, 10.6, 11.1], "RPBE": [0.28, 0.28, 11.6, 12.0, 12.3], "log10_prefactor": 14.5}], "CO*": [{"step": "CO* → CO(g)", "rev-vdW-DF2": [2.03, 2.03, -5.3, -1.7, 0.8], "r²SCAN+rVV10": [2.22, 2.22, -7.3, -3.4, -0.6], "optB88-vdW": [1.99, 1.99, -4.8, -1.3, 1.1], "RPBE": [1.65, 1.65, -1.2, 1.7, 3.7], "log10_prefactor": 16.2}, {"step": "CO* → C* + O*", "rev-vdW-DF2": [-0.25, 2.03, -8.7, -5.1, -2.5], "r²SCAN+rVV10": [-0.44, 2.07, -9.1, -5.4, -2.8], "optB88-vdW": [-0.18, 2.13, -9.8, -5.9, -3.2], "RPBE": [0.21, 2.42, -12.9, -8.5, -5.4], "bonds_at_the_saddle": "C–O 1.77 Å", "log10_prefactor": 12.8}]}, "the_precursor_alone": {"about": "One dose and purge of the precursor on the clean face at 400 °C, in rev-vdW-DF2's simulation.", "gases_given_off_less_taken_up_per_nm2": {"CO(g)": 650000, "Ru(CO)5(g)": -130000}, "left_on_each_nm2": {}, "one_of_its_routes": "Ru(CO)5(g) → Ru(s) + 5 CO(g)", "steps": [{"step": "Ru(CO)5(g) → Ru(CO)5*", "values": "as above"}, {"step": "Ru(CO)5* → Ru(CO)4* + CO*, with no saddle by assumption", "values": "as above"}, {"step": "Ru(CO)4* → Ru(CO)3* + CO*", "values": "as above"}, {"step": "Ru(CO)3* → Ru(CO)2* + CO*", "values": "as above"}, {"step": "Ru(CO)2* → Ru(CO)* + CO*", "values": "as above"}, {"step": "Ru(CO)* → Ru* + CO*", "values": "as above"}, {"step": "CO* → CO(g)", "times": "5", "values": "as above"}, {"step": "Ru* → Ru(s)", "values": "as above"}]}, "by_thermodynamics": {"about": "Each reactant's most favourable overall reaction by itself or with the film, whatever its rate, among the calculated solids and this network's gases, by rev-vdW-DF2's free energy at 300 °C.", "Ru(CO)5": {"reaction": "Ru(CO)5(g) → Ru(s) + 5/2 C(s) + 5/2 CO2(g)", "electronic energy, and free energy at 200, 300 and 400 °C with each gas at 1 bar, in eV": {"rev-vdW-DF2": [-2.92, -3.33, -3.42, -3.5], "r²SCAN+rVV10": [-3.01, -3.42, -3.51, -3.6], "optB88-vdW": [-2.74, -3.15, -3.24, -3.33], "RPBE": [-2.17, -2.57, -2.67, -2.75]}, "agreement": "The functionals agree on the sign at 300 °C, where they differ by up to 0.84 eV, or 26% of its mean size."}, "O3": {"reaction": "3/2 Ru(s) + O3(g) → 3/2 RuO2(s)", "electronic energy, and free energy at 200, 300 and 400 °C with each gas at 1 bar, in eV": {"rev-vdW-DF2": [-6.59, -5.51, -5.3, -5.09], "r²SCAN+rVV10": [-7.4, -6.32, -6.11, -5.9], "optB88-vdW": [-7.05, -5.96, -5.75, -5.54], "RPBE": [-5.23, -4.15, -3.94, -3.73]}, "agreement": "The functionals agree on the sign at 300 °C, where they differ by up to 2.17 eV, or 41% of its mean size."}, "H2": "none"}, "decomposition_in_the_gas": {"method": "Single points in Gaussian bases in our DFT code, on PBE0-D3(BJ) structures, for the single steps that a search with the learned potential OrbMol-v2 found likeliest. Saddles have transition-state theory's rates, and bonds that break without one a ceiling, from rejoining at every collision. The rates are for 10 Pa of the vapour in 100 Pa of N2, and are forward ones alone, so less is lost where the products rejoin. Surfaces, chains and routes of several steps aren't counted, and can be far faster. Against 5 measured rates of silanes' and aluminium alkyls' eliminations at high pressure, the rates were off by a mean factor of 18.1 in ωB97M-V, 19.8 in PBE0-D3(BJ) and 86.0 in r²SCAN-D4. As free-energy barriers, in ωB97M-V, 8 differences between them of over 0.2 eV (0.68 on average) were 29% off, and 100% had the right sign. So ωB97M-V missed our pass mark (tenfold, with differences under 50% off and 85% right in sign). No transition metal's rate was checked, nor the slowing at low pressure. These rates aren't in the simulation.", "Ru(CO)5": {"fastest_at_400_°C": "Ru(CO)5 → Ru(CO)4 + CO", "log10 of a ceiling on the calculated channels' forward rate per second at 200, 300 and 400 °C": {"ωB97M-V": [3.6, 5.0, 5.8], "PBE0-D3(BJ)": [2.6, 4.4, 5.4], "r²SCAN-D4": [2.2, 4.2, 5.2], "ωB97M(2)": [2.8, 4.5, 5.4], "CCSD(T)": [3.7, 5.1, 5.8]}}, "O3": {"fastest_at_400_°C": "O3 → O2 + O", "log10 of a ceiling on the calculated channels' forward rate per second at 200, 300 and 400 °C": {"ωB97M-V": [0.5, 1.8, 2.7], "PBE0-D3(BJ)": [0.5, 1.8, 2.7], "r²SCAN-D4": [-1.4, 0.2, 1.4], "ωB97M(2)": [0.3, 1.6, 2.5], "CCSD(T)": [-1.6, 0.1, 1.3]}}, "H2": {"fastest_at_400_°C": "H2 → 2 H", "log10 of a ceiling on the calculated channels' forward rate per second at 200, 300 and 400 °C": {"ωB97M-V": [-39.8, -31.6, -25.8], "PBE0-D3(BJ)": [-38.0, -30.1, -24.5], "r²SCAN-D4": [-39.4, -31.3, -25.6], "ωB97M(2)": [-39.8, -31.6, -25.8], "CCSD(T)": [-40.2, -31.9, -26.1]}}}}, "simulated_growth": {"about": "Simulated every 25 °C. Growth is the metal's atoms a nm² in the last cycle, and counts from 0.15. It's unlimited, as in chemical vapour deposition, if it's over 30 or if a dose of the precursor by itself still deposits over a quarter as much after 200 to 1,900 s of it, on the shared steps, which lack any traps or routes that this cycle's add. That deposit may then still be changing, by tenfold or more. What one reactant deposits otherwise is named at about that share, and etching is a net loss of the metal. Such rates assume an endless supply of gas. Self-limited growth needn't be saturated, since the cycle may clear the residues that stop a reactant by itself. A window is where growth is self-limited, the metal's share of the deposit is within 9 at.% of the film's, the precursor doesn't go on depositing with its residues, and no foreign solid is named. One is named only if it's favoured at the end of every dose (in unlimited growth, of the precursor's), among the elements and the incomplete set of compounds, nearly all binary, that were calculated. The face also has to hold over one atom a nm² of each of its foreign elements, even if only in whole ligands, so a solid may be favoured within a window too. Of several, the one that gains most for each of its atoms is named, though another may be more stable. All four functionals put every checked deposition from a halide, a carbonyl or RuO4 too far uphill, by about half of its enthalpy's mean size, so a lack of growth, or etching, may be false even where they agree.", "doubt": "The precursor's carbon has no sink in the model's main runs, so any that stays shuts the face, and limits the growth by assumption. A lack of deposition by the precursor alone, or a window's upper end, is therefore no sign that it's stable. In the other limit, if its carbon can also become graphite with no barrier, which may be too easy, the precursor alone first goes on depositing at 75 °C in rev-vdW-DF2. Only bare C atoms and chains become graphite, so any other fragments can jam the face, and delay that by over 100 K. Whether rev-vdW-DF2 has a window rests on which adsorbates are assumed to crowd each other.", "rev-vdW-DF2": {"outcomes": {"50 to 75 °C": "self-limited growth", "100 to 375 °C": "unlimited growth", "400 to 650 °C": "unlimited growth, with solid C favoured"}, "°C": [100, 150, 200, 250, 300, 350, 400], "Ru in a cycle": [5.1, 60, 1500, 20000, 130000, 140000, 130000], "Ru from the precursor alone, with no sink for its carbon": [3.2, 57, 1500, 20000, 130000, 140000, 130000], "Ru from the precursor alone, if its residues can form solids, and its carbon graphite, with no barrier": [3.2, 57, 1500, 20000, 130000, 140000, 130000], "C left in broken ligands by its first dose": [0, 0, 0, 0, 0, 0, 0]}, "r²SCAN+rVV10": {"outcomes": {"50 to 75 °C": "self-limited growth, with solid RuO2 favoured", "100 to 125 °C": "self-limited growth", "150 to 425 °C": "unlimited growth", "450 to 650 °C": "unlimited growth, with solid C favoured"}, "°C": [100, 150, 200, 250, 300, 350, 400], "Ru in a cycle": [4.3, 6.9, 100, 2000, 22000, 130000, 130000], "Ru from the precursor alone, with no sink for its carbon": [0.066, 5.2, 100, 2000, 22000, 130000, 130000], "Ru from the precursor alone, if its residues can form solids, and its carbon graphite, with no barrier": [0.066, 5.2, 100, 2000, 22000, 130000, 130000], "C left in broken ligands by its first dose": [0, 0, 0, 0, 0, 0, 0.009]}, "optB88-vdW": {"outcomes": {"50 °C": "self-limited growth", "75 to 375 °C": "unlimited growth", "400 to 650 °C": "unlimited growth, with solid C favoured"}, "°C": [100, 150, 200, 250, 300, 350, 400], "Ru in a cycle": [7.7, 210, 4700, 50000, 140000, 140000, 130000], "Ru from the precursor alone, with no sink for its carbon": [5.5, 210, 4700, 50000, 140000, 140000, 130000], "Ru from the precursor alone, if its residues can form solids, and its carbon graphite, with no barrier": [5.5, 210, 4700, 50000, 140000, 140000, 130000], "C left in broken ligands by its first dose": [0, 0, 0, 0, 0, 0, 0]}, "RPBE": {"outcomes": {"50 to 650 °C": "unlimited growth"}, "°C": [100, 150, 200, 250, 300, 350, 400], "Ru in a cycle": [770, 16000, 130000, 150000, 140000, 140000, 130000], "Ru from the precursor alone, with no sink for its carbon": [770, 15000, 130000, 150000, 140000, 140000, 130000], "Ru from the precursor alone, if its residues can form solids, and its carbon graphite, with no barrier": [770, 15000, 130000, 150000, 140000, 140000, 130000], "C left in broken ligands by its first dose": [0, 0, 0, 0, 0, 0, 0]}, "rev-vdW-DF2, if every adsorbate crowds every other": {"50 to 350 °C": "no growth of Ru, with solid RuO2 favoured", "375 to 450 °C": "unlimited growth", "475 to 650 °C": "unlimited growth, with solid C favoured"}}, "one_simulated_cycle": {"about": "Cycle 3 of rev-vdW-DF2's simulation at 75 °C, on each nm². Only the largest amounts are given.", "doses": [{"dose": "Ru(CO)5", "gases_given_off_less_taken_up": {"CO2(g)": 5.1, "Ru(CO)5(g)": -4.3, "CO(g)": 2.5, "H2(g)": 0.68}, "left_after_its_purge": {"O*": 11, "H*": 4.0, "CO*": 3.1, "Ru(CO)5*": 2.0, "Ru(CO)4*": 0.16}}, {"dose": "O3", "gases_given_off_less_taken_up": {"O2(g)": 31000000, "O3(g)": -20000000, "CO2(g)": 14, "H2(g)": 0.052}, "left_after_its_purge": {"O*": 16, "H*": 3.9}}, {"dose": "H2", "gases_given_off_less_taken_up": {"H2(g)": -0.74, "H2O(g)": 0.014}, "left_after_its_purge": {"O*": 16, "H*": 5.3}}]}, "simulated_window_up_to_400_°C": {"rev-vdW-DF2": "50 to 75 °C", "r²SCAN+rVV10": "100 to 125 °C", "optB88-vdW": "50 °C", "RPBE": "none", "agreement": "The functionals disagree on whether there is one.", "rev-vdW-DF2, if every adsorbate crowds every other": "none", "what the precursor's own deposition leaves of each window if its carbon can also become graphite with no barrier": {"rev-vdW-DF2": "50 to 75 °C", "r²SCAN+rVV10": "100 to 125 °C", "optB88-vdW": "50 °C"}, "solids_within_a_cycle": "At 75 °C rev-vdW-DF2 favours solid RuO2 after O3, by 0.95 eV an atom; and RuO2 after H2, by 0.69 eV an atom. The model keeps such atoms on top, for another dose to remove, so a real film may be less pure, or that solid.", "self-limited growth, without the window's other conditions": {"rev-vdW-DF2": "50 to 75 °C", "r²SCAN+rVV10": "50 to 125 °C", "optB88-vdW": "50 °C", "RPBE": "none"}}}